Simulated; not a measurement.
{"series": "Ions by the loss of OH2 from MCl3(OH2), in the gas", "what_changes": "the central atom, M", "about": "These values are gathered from the members' own records, and the series may have further members that aren't given here. A pair of members is compared in the methods that have both. The methods disagree on it if two put it in opposite orders, each by more than any stated margin, and it's otherwise too close to tell if one is within that margin. Signs are counted likewise. A percentage is null where the mean size is within the margin. Agreement between methods doesn't show that they're right.", "quantities": [{"quantity": "the threshold at 0 K of dissociative ionisation, in eV", "methods_and_checks": ["A threshold is the least energy that an electron has to bring for the parts at rest, with no barrier or resonance calculated, and a negative one means that the step gives out energy. Single points in PySCF, in a triple-zeta basis with diffuse functions (quadruple zeta for CCSD(T)), on ωB97X-D3(BJ) structures, with a shared spin–orbit shift and, unless the value is vertical, zero-point energy. A member may never have been made. Each ion has the lowest form that any start reached. Other isomers weren't searched for, and may lie lower. The check that follows covers only the members that are marked as within it. On 16 measured thresholds of dissociative ionisation (of halomethanes, three hydrides and three carbonyls), ωB97M-V is off by a mean of 0.25 eV (2.1%), which passes the limit of 3% that was set beforehand, as do its trends."], "members": [{"member": "e⁻ + ScCl3(OH2) → ScCl3⁺ + H2O + 2 e⁻", "ωB97M-V": 12.16, "PBE0-D3(BJ)": 11.93, "r²SCAN-D4": 11.88, "B2GP-PLYP-D3(BJ)": 12.22, "CCSD(T)": 12.37}, {"member": "e⁻ + YCl3(OH2) → YCl3⁺ + H2O + 2 e⁻", "ωB97M-V": 11.79, "PBE0-D3(BJ)": 11.55, "r²SCAN-D4": 11.49, "B2GP-PLYP-D3(BJ)": 11.81, "CCSD(T)": 11.92}, {"member": "e⁻ + LaCl3(OH2) → LaCl3⁺ + H2O + 2 e⁻", "ωB97M-V": 11.13, "PBE0-D3(BJ)": 10.91, "r²SCAN-D4": 10.84, "B2GP-PLYP-D3(BJ)": 11.15, "CCSD(T)": 11.2}, {"member": "e⁻ + BCl3(OH2) → BCl3⁺ + H2O + 2 e⁻", "ωB97M-V": 11.65, "PBE0-D3(BJ)": 11.46, "r²SCAN-D4": 11.34, "B2GP-PLYP-D3(BJ)": 11.57, "CCSD(T)": 11.74}, {"member": "e⁻ + AlCl3(OH2) → AlCl3⁺ + H2O + 2 e⁻", "ωB97M-V": 12.51, "PBE0-D3(BJ)": 12.3, "r²SCAN-D4": 12.26, "B2GP-PLYP-D3(BJ)": 12.49, "CCSD(T)": 12.65}, {"member": "e⁻ + InCl3(OH2) → InCl3⁺ + H2O + 2 e⁻", "ωB97M-V": 11.82, "PBE0-D3(BJ)": 11.59, "r²SCAN-D4": 11.6, "B2GP-PLYP-D3(BJ)": 11.79, "CCSD(T)": 11.91}], "agreement": {"margin": 0.05, "all methods": {"on_each_member's_sign": {"agree": 6, "disagree": 0}, "on_each_pair's_order": {"agree": 14, "disagree": 0, "too_close_to_tell": 1}}, "PBE0-D3(BJ) against ωB97M-V": {"on_each_member's_sign": {"agree": 6, "disagree": 0}, "on_each_pair's_order": {"agree": 14, "disagree": 0, "too_close_to_tell": 1}, "mean_difference": -0.22, "mean_absolute_difference_as_percent_of_the_mean_size": 1.9, "mean_absolute_difference_in_changes_between_members_as_percent_of_their_mean_size": 3.8}, "r²SCAN-D4 against ωB97M-V": {"on_each_member's_sign": {"agree": 6, "disagree": 0}, "on_each_pair's_order": {"agree": 14, "disagree": 0, "too_close_to_tell": 1}, "mean_difference": -0.275, "mean_absolute_difference_as_percent_of_the_mean_size": 2.3, "mean_absolute_difference_in_changes_between_members_as_percent_of_their_mean_size": 7.2}, "B2GP-PLYP-D3(BJ) against ωB97M-V": {"on_each_member's_sign": {"agree": 6, "disagree": 0}, "on_each_pair's_order": {"agree": 14, "disagree": 0, "too_close_to_tell": 1}, "mean_difference": -0.005, "mean_absolute_difference_as_percent_of_the_mean_size": 0.3, "mean_absolute_difference_in_changes_between_members_as_percent_of_their_mean_size": 10.5}, "CCSD(T) against ωB97M-V": {"on_each_member's_sign": {"agree": 6, "disagree": 0}, "on_each_pair's_order": {"agree": 14, "disagree": 0, "too_close_to_tell": 1}, "mean_difference": 0.122, "mean_absolute_difference_as_percent_of_the_mean_size": 1.0, "mean_absolute_difference_in_changes_between_members_as_percent_of_their_mean_size": 10.5}}}, {"quantity": "the threshold at 0 K of dissociative attachment, with the electron on what remains, in eV", "methods_and_checks": ["A threshold is the least energy that an electron has to bring for the parts at rest, with no barrier or resonance calculated, and a negative one means that the step gives out energy. Single points in PySCF, in a triple-zeta basis with diffuse functions (quadruple zeta for CCSD(T)), on ωB97X-D3(BJ) structures, with a shared spin–orbit shift and, unless the value is vertical, zero-point energy. A member may never have been made. Each ion has the lowest form that any start reached. Other isomers weren't searched for, and may lie lower. Thresholds of attachment aren't checked against measurements."], "members": [{"member": "e⁻ + ScCl3(OH2) → ScCl3⁻ + H2O", "ωB97M-V": -0.69, "PBE0-D3(BJ)": -0.66, "r²SCAN-D4": -0.61, "B2GP-PLYP-D3(BJ)": -0.52, "CCSD(T)": -0.44}, {"member": "e⁻ + YCl3(OH2) → YCl3⁻ + H2O", "ωB97M-V": -0.27, "PBE0-D3(BJ)": -0.4, "r²SCAN-D4": -0.42, "B2GP-PLYP-D3(BJ)": -0.31, "CCSD(T)": -0.35}, {"member": "e⁻ + LaCl3(OH2) → LaCl3⁻ + H2O", "ωB97M-V": -0.34, "PBE0-D3(BJ)": -0.49, "r²SCAN-D4": -0.52, "B2GP-PLYP-D3(BJ)": -0.43, "CCSD(T)": -0.5}, {"member": "e⁻ + BCl3(OH2) → BCl3⁻ + H2O", "ωB97M-V": -0.17, "PBE0-D3(BJ)": -0.36, "r²SCAN-D4": -0.45, "B2GP-PLYP-D3(BJ)": -0.3, "CCSD(T)": -0.31}, {"member": "e⁻ + AlCl3(OH2) → AlCl3⁻ + H2O", "ωB97M-V": -0.12, "PBE0-D3(BJ)": -0.34, "r²SCAN-D4": -0.33, "B2GP-PLYP-D3(BJ)": -0.21, "CCSD(T)": -0.22}, {"member": "e⁻ + InCl3(OH2) → InCl3⁻ + H2O", "ωB97M-V": -1.61, "PBE0-D3(BJ)": -1.68, "r²SCAN-D4": -1.71, "B2GP-PLYP-D3(BJ)": -1.64, "CCSD(T)": -1.61}], "agreement": {"margin": 0.05, "all methods": {"on_each_member's_sign": {"agree": 6, "disagree": 0}, "on_each_pair's_order": {"agree": 12, "disagree": 1, "too_close_to_tell": 2}}, "PBE0-D3(BJ) against ωB97M-V": {"on_each_member's_sign": {"agree": 6, "disagree": 0}, "on_each_pair's_order": {"agree": 13, "disagree": 0, "too_close_to_tell": 2}, "mean_difference": -0.122, "mean_absolute_difference_as_percent_of_the_mean_size": 24.7, "mean_absolute_difference_in_changes_between_members_as_percent_of_their_mean_size": 18.0}, "r²SCAN-D4 against ωB97M-V": {"on_each_member's_sign": {"agree": 6, "disagree": 0}, "on_each_pair's_order": {"agree": 13, "disagree": 0, "too_close_to_tell": 2}, "mean_difference": -0.14, "mean_absolute_difference_as_percent_of_the_mean_size": 31.2, "mean_absolute_difference_in_changes_between_members_as_percent_of_their_mean_size": 23.8}, "B2GP-PLYP-D3(BJ) against ωB97M-V": {"on_each_member's_sign": {"agree": 6, "disagree": 0}, "on_each_pair's_order": {"agree": 13, "disagree": 0, "too_close_to_tell": 2}, "mean_difference": -0.035, "mean_absolute_difference_as_percent_of_the_mean_size": 17.2, "mean_absolute_difference_in_changes_between_members_as_percent_of_their_mean_size": 19.1}, "CCSD(T) against ωB97M-V": {"on_each_member's_sign": {"agree": 6, "disagree": 0}, "on_each_pair's_order": {"agree": 12, "disagree": 1, "too_close_to_tell": 2}, "mean_difference": -0.0383, "mean_absolute_difference_as_percent_of_the_mean_size": 22.8, "mean_absolute_difference_in_changes_between_members_as_percent_of_their_mean_size": 27.4}}}]}